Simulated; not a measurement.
{"material": "amorphous SiO₂/largely crystalline HfO₂ with an oxide layer of Mg, at 3.6×10¹⁴ cations/cm²", "family": "thinner and thicker dipole layers between amorphous silica and largely crystalline hafnia", "design": {"dopant": "Mg", "codopant": null, "share": 50, "cations": 4}, "added_cations_1e14_per_cm2": {"Mg": 3.63}, "method": "Learned potentials made this structure. NEP89 quenched the two films, and PET-MAD relaxed them, and then, with every mass set to 25 u, melted the middle of the stack at 5000 K, held it at 3200 K for 4.5 ps, cooled it to 1400 K in 9 ps and then to 100 K, and relaxed it. r²SCAN at 500 eV (PAW, Γ point, dipole correction) then relaxed it for up to 12 steps, towards 0.12 eV/Å. Atoms tagged 0 stayed where the potentials put them, and those tagged 2 moved as one body. The undoped stacks' and crystalline oxides' values were calculated beforehand in the DFT code, with the same PAW files. A threshold shift is the vacuum step of a blank, which is the same stack with a layer of HfO₂, less this stack's. The blank's layer has as many cations as this one. What HSE06 adds to the blank is taken from a blank with eight. No cell was tested for whether bonds still join the silica to the hafnia.", "check_against_measurements": "At this dose the method failed its check. With La, Al and Y, mean shifts from the blank were 0.165 V off, where predicting no shift gives 0.166, though the three came out in the measured order. From the stack with no layer, which wasn't the check's zero, they were 0.05 V off. The measured values were interpolated or scaled from other doses, and the other elements and quantities are unchecked at this one. Measured with Mg alone, in other stacks: −0.2 V (Ritzenthaler et al., ICICDT 2015) and −0.5 V (Sato et al., VLSI Symposium 2008), both at unknown doses.", "limits": "There is no silicon channel, gate metal or fixed charge, and the layer was put at the interface by hand. The potentials have no explicit long-range electrostatics. PET-MAD's energies favour large dipoles more than r²SCAN's do, so it probably exaggerates differences between layers. The slab's free faces can set its gap. The melt's height is fixed by an assumed volume for each oxide, which the added thickness mostly repeats.", "note": "This is one small glass. Its step scatters from glass to glass by 0.6 to 1.2 V, depending on the layer, so only the mean of many is a prediction. A state's shares are as the DFT code divides it among the atoms, and another division would give other shares.", "zero_of_the_shifts": "The blank only adds HfO₂ to HfO₂, which should shift nothing, yet its vacuum step lies 0.21 ± 0.05 V from that of the stack with no layer, for an unknown cause. So the zero of these shifts is unsure by about that much, and those from the blank were mostly more negative than the measured ones.", "threshold_shift_of_all_cells_V": {"mean": -0.235, "standard_error": 0.078, "cells": 127, "mean_from_the_stack_with_no_layer": -0.021}, "r2SCAN": {"vacuum_step_hafnia_less_silica_eV": 0.42, "slab_gap_eV": 3.588, "highest_filled_state_shares": {"Si": 0.0, "O": 0.96, "Hf": 0.04, "Mg": 0.0}, "lowest_empty_state_shares": {"Si": 0.22, "O": 0.66, "Hf": 0.03, "Mg": 0.09}, "threshold_shift_V": -1.863, "largest_force_left_eV_per_angstrom": 0.093, "dopants": {"Mg": {"effective_coordination_number": 3.95, "oxygen_bond_angstrom": 2.002, "share_of_its_oxygens_on_Si": 0.57, "share_of_its_oxygens_on_Hf": 0.71}}, "Si_O_Si_bridges": 42, "oxygens_on_one_Si": 12, "O_O_bonds": 0}, "structure_from_the_learned_potentials": {"cell_angstrom": [10.5, 10.5, 27.0], "elements": "Si O O O O O O Si O Si O O Si O Si Si O O O O O O O Si O Si Si Si O Si O O Si O Si O O O Si Si O O O O O O Si Si O O O O O O Si Si O O O O O Si Si O O O O Si O Si O Si Hf O O Hf O O Hf Hf Hf O O Hf O O Hf O O O O O O Hf Hf O O Hf O O O O O O O O Hf O O Hf O O Hf Hf O O Hf O O O O O O Hf O Hf O O O Hf O O O Hf Hf Hf Hf O O O O O Hf Hf O Mg O Mg Mg Mg O O", "tags": "11101010101011101001100101010110001111101001011000011100110100110100000121111222111222112121221211121112111222122122121122212111121221212121222211111111", "positions_angstrom": [[6.738, 3.975, 11.494], [2.28, 0.111, 11.165], [1.235, 7.144, 13.896], [4.388, 4.452, 5.986], [0.383, 8.887, 11.775], [7.135, 4.186, 5.919], [2.363, 2.524, 12.003], [8.097, 5.47, 6.295], [5.238, 4.268, 10.974], [2.338, 1.19, 5.731], [6.429, 1.241, 9.733], [5.652, 2.505, 7.364], [5.607, 7.393, 9.559], [6.996, 6.545, 9.794], [10.195, 6.616, 13.657], [0.326, 8.301, 8.356], [6.862, 10.44, 12.123], [5.387, 7.601, 7.964], [7.51, 8.94, 6.897], [6.186, 8.012, 13.082], [8.935, 10.232, 14.748], [2.685, 3.723, 7.698], [7.8, 0.941, 7.488], [1.487, 3.977, 11.722], [9.202, 10.196, 5.342], [6.146, 1.151, 11.328], [0.176, 9.542, 5.673], [8.692, 8.746, 15.445], [9.549, 5.746, 5.594], [3.155, 1.445, 11.043], [9.933, 6.524, 12.029], [5.148, 8.707, 5.702], [6.307, 1.23, 8.135], [0.181, 9.492, 7.287], [0.855, 10.058, 10.681], [4.356, 6.618, 10.223], [9.762, 7.793, 9.536], [2.562, 4.87, 10.869], [7.346, 5.186, 9.002], [5.132, 10.328, 5.958], [9.763, 5.212, 14.317], [1.743, 5.409, 5.758], [5.978, 4.854, 8.2], [10.476, 3.783, 11.383], [0.517, 6.892, 7.565], [3.437, 1.922, 9.526], [4.059, 5.389, 11.235], [0.481, 6.482, 5.991], [0.49, 7.967, 5.206], [2.345, 2.781, 5.273], [3.814, 0.568, 5.413], [5.882, 8.723, 10.45], [1.286, 9.181, 9.369], [6.901, 2.437, 11.956], [2.765, 4.144, 6.128], [6.256, 7.944, 6.633], [7.736, 4.096, 10.168], [8.304, 8.508, 11.549], [8.501, 5.274, 7.87], [4.594, 1.167, 11.704], [6.557, 0.323, 5.296], [7.849, 10.387, 6.226], [6.759, 8.816, 11.832], [10.096, 0.59, 10.864], [1.267, 0.123, 5.101], [0.933, 2.502, 9.23], [5.297, 0.058, 7.584], [2.272, 2.344, 8.444], [1.971, 1.234, 7.314], [5.749, 4.013, 6.81], [7.004, 6.656, 6.015], [9.707, 7.858, 11.161], [10.023, 2.186, 21.464], [4.609, 2.263, 17.307], [7.227, 3.982, 18.263], [1.01, 5.575, 17.78], [7.441, 7.432, 18.229], [3.625, 3.935, 21.89], [2.183, 7.433, 20.369], [4.774, 5.683, 21.457], [1.802, 2.391, 14.273], [9.953, 0.502, 17.4], [0.59, 2.633, 15.842], [10.021, 5.685, 21.472], [6.023, 5.684, 19.872], [6.065, 0.433, 21.838], [6.454, 2.198, 17.722], [2.019, 3.896, 18.14], [8.874, 7.436, 21.899], [1.786, 9.078, 16.078], [8.877, 0.442, 21.898], [2.108, 0.428, 18.186], [8.874, 3.934, 21.894], [4.772, 9.181, 21.462], [6.111, 8.927, 17.702], [0.773, 9.178, 19.887], [9.65, 5.373, 17.225], [7.748, 5.673, 17.383], [4.723, 7.513, 18.107], [0.816, 3.937, 21.837], [6.982, 0.335, 18.126], [2.787, 1.193, 15.427], [0.81, 0.588, 13.711], [3.301, 9.182, 20.075], [2.126, 6.114, 16.229], [9.658, 8.451, 16.708], [2.844, 5.553, 14.452], [8.552, 2.186, 20.075], [0.817, 0.435, 21.837], [7.438, 7.435, 20.365], [3.107, 3.754, 15.175], [3.625, 7.433, 21.889], [10.024, 9.185, 21.474], [3.387, 7.786, 16.766], [8.552, 9.187, 20.088], [3.297, 5.684, 20.073], [2.659, 2.095, 17.187], [0.78, 2.184, 19.881], [4.357, 6.908, 15.128], [7.824, 2.596, 16.075], [0.771, 5.688, 19.885], [3.304, 2.182, 20.08], [6.066, 3.94, 21.837], [8.262, 4.01, 14.384], [3.626, 0.431, 21.893], [9.465, 1.446, 15.782], [1.574, 4.427, 13.284], [3.483, 9.313, 13.659], [9.165, 7.737, 14.237], [7.439, 0.436, 20.37], [1.768, 7.514, 18.242], [8.55, 5.686, 20.084], [6.065, 7.43, 21.833], [1.705, 9.287, 14.091], [7.436, 3.937, 20.365], [0.62, 9.452, 17.739], [4.772, 2.184, 21.469], [7.108, 8.619, 15.806], [6.026, 2.19, 19.887], [4.648, 9.388, 16.396], [0.815, 7.436, 21.847], [6.026, 9.18, 19.88], [2.187, 3.933, 20.364], [2.188, 0.432, 20.366], [9.119, 2.312, 13.806], [9.468, 0.562, 12.876], [7.093, 5.358, 15.508], [5.148, 8.875, 14.564], [9.894, 2.457, 10.2], [5.916, 6.216, 13.948], [7.114, 4.798, 12.846], [4.206, 5.705, 12.816]]}, "structure_after_r2SCAN": {"cell_angstrom": [10.5, 10.5, 27.0], "elements": "Si O O O O O O Si O Si O O Si O Si Si O O O O O O O Si O Si Si Si O Si O O Si O Si O O O Si Si O O O O O O Si Si O O O O O O Si Si O O O O O Si Si O O O O Si O Si O Si Hf O O Hf O O Hf Hf Hf O O Hf O O Hf O O O O O O Hf Hf O O Hf O O O O O O O O Hf O O Hf O O Hf Hf O O Hf O O O O O O Hf O Hf O O O Hf O O O Hf Hf Hf Hf O O O O O Hf Hf O Mg O Mg Mg Mg O O", "tags": "11101010101011101001100101010110001111101001011000011100110100110100000121111222111222112121221211121112111222122122121122212111121221212121222211111111", "positions_angstrom": [[6.751, 3.983, 11.488], [2.317, 0.113, 11.114], [1.255, 7.16, 13.831], [4.388, 4.452, 5.986], [0.412, 8.889, 11.743], [7.135, 4.186, 5.919], [2.357, 2.547, 11.941], [8.097, 5.47, 6.295], [5.259, 4.271, 10.947], [2.338, 1.19, 5.731], [6.434, 1.239, 9.729], [5.652, 2.505, 7.364], [5.62, 7.409, 9.557], [7.01, 6.558, 9.78], [10.21, 6.649, 13.616], [0.326, 8.301, 8.356], [6.812, 10.449, 12.133], [5.387, 7.601, 7.964], [7.51, 8.94, 6.897], [6.224, 8.003, 13.038], [9.042, 10.296, 14.717], [2.685, 3.723, 7.698], [7.8, 0.941, 7.488], [1.506, 4.018, 11.691], [9.202, 10.196, 5.342], [6.144, 1.169, 11.328], [0.176, 9.542, 5.673], [8.765, 8.806, 15.396], [9.549, 5.746, 5.594], [3.162, 1.466, 11.01], [9.914, 6.549, 11.992], [5.148, 8.707, 5.702], [6.307, 1.23, 8.135], [0.181, 9.492, 7.287], [0.883, 10.061, 10.66], [4.374, 6.63, 10.208], [9.747, 7.824, 9.513], [2.593, 4.881, 10.826], [7.347, 5.189, 9.003], [5.132, 10.328, 5.958], [9.799, 5.249, 14.284], [1.743, 5.409, 5.758], [5.978, 4.854, 8.2], [10.499, 3.845, 11.328], [0.517, 6.892, 7.565], [3.46, 1.927, 9.491], [4.082, 5.397, 11.215], [0.481, 6.482, 5.991], [0.49, 7.967, 5.206], [2.345, 2.781, 5.273], [3.814, 0.568, 5.413], [5.899, 8.748, 10.42], [1.31, 9.164, 9.351], [6.924, 2.443, 11.94], [2.765, 4.144, 6.128], [6.256, 7.944, 6.633], [7.748, 4.104, 10.162], [8.323, 8.589, 11.497], [8.501, 5.274, 7.87], [4.594, 1.23, 11.696], [6.557, 0.323, 5.296], [7.849, 10.387, 6.226], [6.773, 8.839, 11.807], [10.134, 0.603, 10.86], [1.267, 0.123, 5.101], [0.936, 2.48, 9.226], [5.297, 0.058, 7.584], [2.272, 2.344, 8.444], [1.971, 1.234, 7.314], [5.749, 4.013, 6.81], [7.004, 6.656, 6.015], [9.707, 7.891, 11.141], [10.069, 2.281, 21.392], [4.644, 2.401, 17.268], [7.288, 4.063, 18.2], [1.046, 5.668, 17.726], [7.512, 7.542, 18.162], [3.671, 4.029, 21.819], [2.229, 7.528, 20.297], [4.82, 5.778, 21.385], [1.893, 2.418, 14.237], [9.985, 0.537, 17.371], [0.699, 2.62, 15.83], [10.068, 5.78, 21.401], [6.069, 5.779, 19.8], [6.111, 0.528, 21.766], [6.479, 2.296, 17.684], [2.056, 3.998, 18.077], [8.92, 7.531, 21.827], [1.866, 9.147, 15.999], [8.923, 0.537, 21.827], [2.158, 0.505, 18.108], [8.921, 4.029, 21.822], [4.818, 9.275, 21.391], [6.171, 9.019, 17.638], [0.819, 9.273, 19.815], [9.692, 5.434, 17.166], [7.799, 5.764, 17.359], [4.797, 7.59, 18.05], [0.862, 4.032, 21.765], [7.018, 0.431, 18.047], [2.929, 1.287, 15.378], [0.925, 0.615, 13.644], [3.347, 9.277, 20.003], [2.171, 6.182, 16.178], [9.75, 8.495, 16.636], [2.877, 5.615, 14.413], [8.598, 2.281, 20.003], [0.863, 0.53, 21.765], [7.484, 7.53, 20.294], [3.16, 3.833, 15.127], [3.671, 7.528, 21.818], [10.07, 9.279, 21.402], [3.462, 7.844, 16.714], [8.598, 9.282, 20.016], [3.343, 5.778, 20.002], [2.695, 2.192, 17.14], [0.826, 2.279, 19.81], [4.415, 6.946, 15.082], [7.87, 2.66, 16.03], [0.817, 5.783, 19.814], [3.35, 2.277, 20.009], [6.112, 4.035, 21.766], [8.291, 4.049, 14.38], [3.672, 0.526, 21.822], [9.515, 1.51, 15.785], [1.615, 4.464, 13.242], [3.518, 9.294, 13.56], [9.198, 7.797, 14.17], [7.486, 0.531, 20.299], [1.834, 7.605, 18.175], [8.596, 5.781, 20.012], [6.111, 7.525, 21.761], [1.749, 9.287, 14.022], [7.482, 4.031, 20.294], [0.707, 9.515, 17.677], [4.818, 2.278, 21.398], [7.178, 8.71, 15.74], [6.072, 2.285, 19.815], [4.703, 9.446, 16.323], [0.862, 7.53, 21.775], [6.072, 9.274, 19.808], [2.233, 4.028, 20.293], [2.235, 0.527, 20.294], [9.207, 2.376, 13.782], [9.587, 0.63, 12.892], [7.148, 5.427, 15.483], [5.184, 8.91, 14.502], [9.91, 2.47, 10.217], [5.965, 6.244, 13.946], [7.134, 4.806, 12.828], [4.24, 5.726, 12.784]]}, "run_times": ["melt and quench of 2 cells with the learned potential PET-MAD, 64 runs (152 atoms): 2,771 to 5,399 s each on 4 vCPUs (AMD EPYC, Intel Xeon).", "r²SCAN relaxation, 128 runs (152 atoms): 72 to 537 s each on 16 vCPUs (AMD EPYC, Intel Xeon).", "HSE06 single point, 4 runs (152 atoms): 340 to 747 s each on 16 vCPUs (AMD EPYC, Intel Xeon)."]}